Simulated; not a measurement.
{"formula": "LaMgNiGe2", "space_group": "P4/nmm", "property": "optical response and colour of a metal", "method": {"name": "r²SCAN", "program": "dft", "known_error": "In our tests on 21 metals, its reflectance near 633 nm missed the measured one by 4 percentage points in the median, but by 19 to 28 in copper, TiN and AuAl₂, and in an earlier test by 38 in VN."}, "notes": ["The spectrum is that of independent particles, without local fields or spin–orbit coupling. The free electrons' damping isn't calculated, but taken as 0.1 eV. The transitions between bands are smeared by 0.1 eV, and their lifetimes, which would smooth peaks and dips, are left out.", "A reflectance is a flat surface's at normal incidence, and the colour is that of its mirror reflection in daylight. They and ε are means over polarisations. The film is free-standing and has that mean ε, and the sunlight is AM1.5G. The sphere is far smaller than the wavelength, and a value for a range is a mean over photon energy.", "r²SCAN misplaces the f levels of La, so the transitions from or to them are unreliable.", "The lowest plasmon is taken as the first energy at which ε₁ rises through zero with an ε₂ under 2, or under 5 if that zero is sharp. The strongest peak of energy loss can lie far higher. Over 8 eV ε₁ often grazes zero, so the plasmon can be many eV wide, and another zero could have counted. Its energy hasn't been tested against measurement."], "values": {"unscreened_plasma_energy_of_free_electrons_eV": 3.71, "least_unscreened_plasma_energy_over_polarisations_eV": 1.83, "polarisation_of_plasmon_and_onset": "across c", "lowest_plasmon_eV": 14.53, "interband_onset_eV": null, "reflectance_percent": {"450 nm": 47, "550 nm": 52, "633 nm": 50, "650 nm": 50}, "permittivity_at_633_nm": {"ε1": 4.3, "ε2": 20}, "interband_ε2": {"0.5 eV": 32, "0.75 eV": 24, "1 eV": 21, "1.25 eV": 20, "1.5 eV": 20, "2 eV": 20, "3 eV": 12, "5 eV": 9.7}, "colour_CIELAB": {"L*": 77, "a*": -2, "b*": 4, "C*": 5}, "sunlight_absorbed_by_an_opaque_piece_percent": 47, "daylight_through_a_10_nm_film_percent": 24, "width_of_hyperbolic_range_eV": 0.0, "absorption_of_a_small_sphere_in_water_um2_per_um3": {"400 to 700 nm": 15, "700 to 1350 nm": 6.4}, "mean_interband_ε2_from_800_to_2500_nm": 22}, "structure": {"origin_choice": 2, "cell": {"a": 4.318, "c": 10.513}, "sites": [["La", "2c", 0.25, 0.25, 0.2787], ["Mg", "2a", 0.75, 0.25, 0], ["Ni", "2c", 0.25, 0.25, 0.6062], ["Ge", "2b", 0.75, 0.25, 0.5], ["Ge", "2c", 0.25, 0.25, 0.8345]], "relaxed_in": "r²SCAN", "starting_structure": "a guess, made by putting other elements into another crystal's structure, and relaxing or resizing it with learned potentials"}, "ground_state": {"method": "r²SCAN", "program": "dft", "energy_above_hull_meV_per_atom": 0, "magnetic_order": "none"}, "notes_on_the_results": {"notes": ["The free electrons' plasma energy is 3.71 eV (4.4 across c and 1.8 along c). The plasmon is given for light polarised across c, where the crystal conducts best. That polarisation's ε₁ first rises through zero at 1.14 eV, but with an ε₂ of 15 that is too damped to count as a plasmon. The lowest zero that is sharp, or has little loss, is the plasmon at 14.53 eV.", "For light polarised across c, the ε₂ of the transitions between bands is already over 1 at 0.3 eV, the lowest energy that is looked at, so no onset is given. A clear window, in which it stays under 1 just above the plasmon, is looked for only where the plasmon lies under 5 eV.", "At 633 nm, depending on the polarisation, it reflects 48% across c and 56% along c, a contrast of 8 points.", "The absorption of a small sphere of it in water has no strong, clear peak between 0.5 and 5 eV, but rises to 54 μm² per μm³ by 5 eV. The sphere's plasmon needs ε₁ near −3.5 and a small ε₂.", "From 2.05 eV to 2.99 eV, ε₁ is negative for one polarisation and positive for another, and that is the widest of several such stretches. But to count as hyperbolic it has to be larger in size than ε₂ in both, and no such range is 0.05 eV wide. Within that stretch it comes nearest at 2.20 eV, where ε is 4.4 + 18i across c and −5.5 + 22i along c."]}, "run_times": {"this_property": ["r²SCAN single point with independent-particle optics (10 atoms, 294 k-points, 91 empty bands, k·p interpolation between the k-points): 32 min on 4 vCPUs (AMD EPYC)."]}}